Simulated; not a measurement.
{"formula": "Ba5AlIr2O11", "space_group": "Pnma", "property": "altermagnetism and spin splitting", "method": {"name": "r²SCAN", "program": "dft", "known_error": "Its classing of a given order agreed with a second analysis for all 137 antiferromagnets in our tests, so it is as sure as the calculated order and structure."}, "notes": ["These values belong to the calculated collinear order, which may well not be the real one, and another order would have others.", "The values leave out spin–orbit coupling.", "The remaining notes are on the crystal's structure and ground state.", "The magnetic orders were compared without spin–orbit coupling, which is strong on Ir, and can change which is lowest.", "r²SCAN can choose the wrong magnetic order, or give one to a crystal that really has none."], "caution": "The crystal's structure or ground state is in some doubt; see the notes after the results.", "structure": {"cell": {"a": 18.73, "b": 5.75, "c": 11.14}, "sites": [["Ba", "4c", 0.0266, 0.25, 0.1045], ["Ba", "4c", 0.0754, 0.25, 0.4699], ["Ba", "4c", 0.248, 0.25, 0.8692], ["Ba", "4c", 0.3268, 0.25, 0.5426], ["Ba", "4c", 0.3609, 0.25, 0.1863], ["Al", "4c", 0.1876, 0.25, 0.2349], ["Ir", "4c", 0.0622, 0.25, 0.7867], ["Ir", "4c", 0.4368, 0.25, 0.7923], ["O", "4c", 0.1496, 0.25, 0.6863], ["O", "4c", 0.2275, 0.25, 0.0938], ["O", "4c", 0.247, 0.25, 0.3542], ["O", "4c", 0.3977, 0.25, 0.9537], ["O", "4c", 0.4689, 0.25, 0.615], ["O", "8d", 0.0147, 0.0177, 0.6711], ["O", "8d", 0.1005, 0.0161, 0.8909], ["O", "8d", 0.1345, -0.0017, 0.246]], "relaxed_in": "r²SCAN", "starting_structure": "a measured one from the Crystallography Open Database"}, "values": {"is_altermagnet": false, "largest_spin_moment_within_a_sphere_μB": 0.38, "best_other_order_less_best_altermagnet_meV_per_magnetic_atom": -12}, "ground_state": {"method": "r²SCAN", "program": "dft", "energy_above_hull_meV_per_atom": 0, "magnetic_order": "antiferromagnetic"}, "notes_on_the_results": {"notes": ["In the calculated order, spins are opposed in all of the Ir1–Ir1 pairs at 5.75 Å and in half at 6.02 Å. An element's sites are numbered as they come in the structure. The real crystal's pattern can be another.", "It isn't an altermagnet, since a translation takes one spin's atoms to the other's, which makes the two spins' bands the same at every k-point. Of the orders that were searched, the best altermagnet lies 12 meV per magnetic atom higher. That compares the best order of each sort on the structure and k-points of the search's rougher runs, and so leaves out what each gains by relaxing.", "The remaining notes are on the crystal's structure and ground state.", "The ground state's band edges weren't searched for again with spin–orbit coupling, so its gap with that may be too wide.", "Without a U, the gap in r²SCAN of a compound with moments on an open d shell can be several times too narrow."]}}